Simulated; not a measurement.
{"formula": "CaFe3Si2O8(OH)", "space_group": "Pnma", "property": "effective masses", "method": {"name": "r²SCAN+U without spin–orbit coupling or phonons, as the bare bands' conductivity masses, averaged over each edge's carriers at 300 K", "program": "The DFT code and BoltzTraP2 26.3.1"}, "notes": ["A carrier's mass is the harmonic mean over directions.", "The distance to the next band is the least at one k-point, among the states within 0.1 eV of the edge.", "The moments are held in their order, which a real crystal may have lost at 300 K. Another order, even of nearly the same energy, can halve or double a heavy mass.", "Values are capped at 50 mₑ. A heavier mass is only rough, and the interpolation's noise can make it far too light.", "These masses can depend strongly on the U, and with the same U two codes differed by a quarter in one of our tests. Real carriers in such a crystal may hop as small polarons, which are left out.", "Coordinates of k are in the reciprocal axes of the conventional cell.", "The remaining notes are on the crystal's structure and ground state.", "In our tests on oxides, the gap in r²SCAN with a U missed measured ones by 0.5 eV on average, and was about as often too wide as too narrow.", "r²SCAN+U can choose the wrong magnetic order, or give one to a crystal that really has none."], "caution": "Some of these results are doubtful; see the notes after them.", "structure": {"cell": {"a": 13.127, "b": 5.816, "c": 8.805}, "sites": [["Ca", "4c", 0.1875, 0.25, 0.1305], ["Fe", "4c", 0.4433, 0.25, 0.2582], ["Fe", "8d", 0.1107, 0.5165, 0.4483], ["H", "4c", 0.2704, 0.25, 0.432], ["Si", "4c", 0.1772, 0.25, 0.7716], ["Si", "4c", 0.459, 0.25, 0.6294], ["O", "4c", 0.0835, 0.25, 0.8983], ["O", "4c", 0.2009, 0.25, 0.3908], ["O", "4c", 0.2742, 0.25, 0.8896], ["O", "4c", 0.3992, 0.25, 0.4713], ["O", "4c", 0.4923, 0.25, 0.0307], ["O", "8d", 0.0656, 0.5173, 0.2267], ["O", "8d", 0.1698, 0.0166, 0.6693]], "relaxed_in": "r²SCAN+U (U = 2.5 eV on Fe)", "starting_structure": "a calculated one from the Materials Project"}, "values": {"electron_mass_mₑ": 11, "electron_masses_by_direction_mₑ": {"along b": 4.0, "along a": 44, "along c": "over 50"}, "electron_density_of_states_mass_mₑ": 10, "effective_density_of_conduction_states_at_300_K_per_cm3": 8.1e+20, "conduction_bottom_at": "zone-boundary point k = (0, 0.5, 0)", "distance_to_the_next_conduction_band_of_its_spin_eV": 0.0, "hole_mass_mₑ": 17, "hole_masses_by_direction_mₑ": {"along b": 6.4, "along a": "over 50", "along c": "over 50"}, "hole_density_of_states_mass_mₑ": 15, "effective_density_of_valence_states_at_300_K_per_cm3": 1.5e+21, "valence_top_at": "zone-boundary point k = (0, 0.5, 0.5)", "distance_to_the_next_valence_band_of_its_spin_eV": 0.0}, "ground_state": {"method": "r²SCAN+U", "program": "dft", "energy_above_hull_meV_per_atom": 0, "magnetic_order": "antiferromagnetic"}, "notes_on_the_results": {"notes": ["Electrons, whose edge lies at the zone-boundary point k = (0, 0.5, 0): 4.01 mₑ along b, 44.1 along a and 3500 along c, with a harmonic mean of 11.0. Their density-of-states mass, with all bands and valleys, is 10.2 mₑ. At the edge's own wavevector, the next band of its spin lies 0.04 eV higher. Among the states within 0.1 eV of the edge, that vertical distance falls to zero.", "The valence band comes within 0.02 eV of its top at the zone-boundary point k = (0, 0.5, 0) too.", "Holes, whose edge lies at the zone-boundary point k = (0, 0.5, 0.5): 6.42 mₑ along b, 59 along a and 12000 along c, with a harmonic mean of 17.4. Their band comes within 0.02 eV of that edge at the zone-boundary point k = (0, 0.5, 0), where the gap counts as direct. Their density-of-states mass, with all bands and valleys, is 15.1 mₑ. At the edge's own wavevector, the next band of its spin lies 0.04 eV lower. Among the states within 0.1 eV of the edge, that vertical distance falls to zero.", "The gap of these bands, 0.93 eV, is well under HSE06's, 1.60, but HSE06 can overstate the gaps of such compounds, so either may be the nearer.", "The remaining notes are on the crystal's structure and ground state.", "The lowest calculated mixture of competing phases rests on the fitted energy of Fe, with which that metal's compounds are usually off by 0.1 eV for each of its atoms, and seldom by over 0.3. Alloys and other metal-rich compounds of Fe are left out in r²SCAN+U, and one of them might lower the mixture."], "on_the_method": {"known_error": "We have no test on magnets or on bands as narrow as its electrons' and holes', whose masses depend strongly on the functional and the U, and whose real carriers often hop as small polarons."}}, "run_times": {"this_property": ["r²SCAN+U single point with band energies, 6 runs (64 atoms, 60 k-points, spin-polarised): from 3.7 min (bands at 26 k-points) to 15 min (bands at 160 k-points) on 16 vCPUs (Intel Xeon), summing to 49 min.", "BoltzTraP2, band interpolation and Boltzmann transport (64 atoms, 12 bands, 52 irreducible k-points): 4 s on 4 vCPUs (Intel Xeon).", "Together these used 13 vCPU-hours."]}}